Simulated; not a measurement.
{"formula": "ZnTe", "space_group": "F-43m", "property": "the electronic and static permittivities, Born charges and optical vibrations at Γ", "method": {"name": "the dielectric response, starting from the crystal as relaxed in r²SCAN", "program": "our DFT code", "run_in": "r²SCAN", "as_run": ["Our DFT code calculated the response to a field and the vibrations at Γ by perturbation theory in r²SCAN, for the relaxed crystal. The k-mesh may be coarse for the vibrations. It wasn't refined further, since a small error in their forces would change the static permittivity by under 4%."], "by_quantity": ["birefringence: r²SCAN, of the electrons alone, at long wavelengths; in size", "refractive index: r²SCAN, of the electrons alone, at long wavelengths"], "in_general": "Perturbation theory gives the electronic permittivity and, except in most magnets, the Born charges. Where it can't take the ground state's functional, another stands in. Harmonic vibrations give the ions' part. Against measurements, r²SCAN's electronic permittivity was typically 5% off (HSE06's 2%), at worst 31% high or 66% low, and the top frequency 3%. Across 120 crystals, r²SCAN's static permittivity was typically 4% off below 20, and 21% above. Our DFT code gives the electrons' response and force constants. A repeat uses VASP. Our own scripts take slopes where runs give only forces or Berry phases, impose symmetry and sum rules, find the modes, and apply Gonze and Lee's formulas."}, "notes": ["Our DFT code calculated the response to a field and the vibrations at Γ by perturbation theory in r²SCAN, for the relaxed crystal. The k-mesh may be coarse for the vibrations. It wasn't refined further, since a small error in their forces would change the static permittivity by under 4%."], "structure": {"cell": {"a": 6.116}, "sites": [["Zn", "4a", 0, 0, 0], ["Te", "4c", 0.25, 0.25, 0.25]], "relaxed_in": "r²SCAN", "starting_structure": "a measured one from the Crystallography Open Database"}, "values": {"electronic_permittivity": 7.85, "static_permittivity": 10.5, "refractive_index": 2.802, "birefringence": 0, "lowest_optical_vibration_at_Γ_in_cm⁻¹": 176, "highest_vibration_at_Γ_without_the_longitudinal_shift_in_cm⁻¹": 176, "highest_vibration_at_Γ_with_the_longitudinal_shift_in_cm⁻¹": 203}, "notes_on_the_results": {"notes": ["Electronic permittivity ε∞, with the ions held: 7.85. Well below the gap and above the vibrations, the mean gives a refractive index of 2.802.", "Born charges in e, as means over directions: Zn +2.04, Te −2.04.", "Static permittivity, with the ions free and the cell held: 10.5. The ions' part comes from the vibration at 176 cm⁻¹, whose kinetic energy is 66% Zn and 34% Te.", "Optical vibrations at Γ, without the longitudinal shift, in cm⁻¹: 176* (×3). Those marked * are infrared-active. With the field that a long polar wave brings, the highest frequency in any direction is 203 cm⁻¹."]}, "run_times": {"this_calculation": ["Our DFT code, r²SCAN DFPT Γ-point phonons, permittivity and Born charges with their ground state (2 atoms, 7×7×7 k-mesh, 8×8×8 k-mesh for the field's response in a reduced basis): 37 s on 4 vCPUs (Intel Xeon)."]}}